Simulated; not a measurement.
{"material": "amorphous Hf₈₀Si₂₀ oxynitride with 48% N", "nominal_atomic_percent": {"Hf": 30.62, "N": 29.63, "O": 32.1, "Si": 7.65}, "how_its_cells_were_made": "The learned potential PET-MAD-S 1.6 cooled 6 melts of about 102 atoms (starting temperature 4300 to 4500 K) at 94 to 99 K/ps, with its pressure corrected to DFT's, to 45% of their starting temperature, and then to 300 K in a few ps. VASP, in r²SCAN+rVV10 without spin, then relaxed each glass's atoms and volume at 0 K. Springs kept the hot anions from pairing. So fast a quench leaves more disorder than a real glass has, and the composition may really crystallise or unmix.", "cell": "Number 6 of 6. One cell's values scatter about the glass's.", "atoms_in_the_cell": {"Hf": 31, "N": 30, "O": 33, "Si": 8}, "structure": {"method": "A learned potential's quench, last relaxed in r²SCAN+rVV10 by our DFT code.", "cubic_cell_side_angstrom": 10.748, "positions_angstrom": {"Hf": [[1.67, 5.33, 6.13], [5.0, 4.94, 3.96], [3.08, 7.76, 4.41], [0.78, 0.54, 6.48], [3.93, 7.69, 10.06], [4.26, 4.33, 9.19], [6.83, 2.7, 4.9], [2.54, 0.71, 3.78], [1.2, 8.11, 8.35], [1.25, 2.96, 8.37], [8.5, 5.77, 5.16], [5.1, 6.6, 6.71], [3.71, 2.19, 6.46], [6.34, 9.95, 0.67], [8.9, 8.32, 7.75], [10.0, 10.27, 2.07], [6.77, 6.12, 10.01], [9.59, 0.11, 9.42], [9.25, 2.97, 10.72], [5.65, 10.63, 3.66], [5.38, 2.45, 1.61], [3.51, 9.76, 6.71], [9.29, 7.88, 0.28], [10.37, 3.14, 3.73], [3.67, 0.24, 9.65], [6.44, 1.26, 8.58], [8.13, 5.0, 2.12], [1.03, 5.44, 10.51], [0.43, 6.51, 2.59], [0.04, 8.68, 5.16], [9.39, 2.78, 6.88]], "N": [[10.33, 4.17, 9.42], [7.15, 2.7, 7.06], [9.53, 9.79, 4.08], [7.84, 10.07, 8.42], [10.6, 9.47, 7.07], [1.62, 5.09, 1.61], [10.02, 1.51, 5.38], [8.66, 6.7, 9.18], [0.44, 3.75, 6.69], [6.57, 3.77, 2.89], [1.45, 2.34, 2.46], [3.65, 5.91, 5.26], [0.37, 6.31, 7.81], [6.03, 8.34, 9.84], [7.24, 0.73, 4.75], [3.8, 9.45, 0.53], [5.2, 10.38, 7.9], [6.45, 5.17, 5.7], [8.68, 4.89, 7.19], [5.5, 0.82, 10.41], [10.34, 8.28, 1.97], [10.47, 1.5, 8.17], [9.73, 5.34, 3.56], [10.45, 1.15, 0.41], [10.31, 8.85, 9.53], [1.52, 10.51, 1.98], [6.34, 9.05, 2.57], [1.78, 9.94, 5.08], [2.52, 0.88, 7.69], [6.03, 5.15, 8.33]], "O": [[4.72, 2.44, 8.3], [1.89, 7.21, 10.16], [8.12, 1.69, 9.73], [2.25, 7.97, 6.55], [4.87, 3.12, 5.08], [4.25, 0.45, 5.32], [2.27, 7.82, 2.43], [9.33, 1.33, 3.0], [3.7, 9.59, 3.27], [8.65, 3.57, 4.91], [9.47, 3.48, 1.88], [7.24, 6.84, 1.24], [2.92, 3.97, 7.24], [10.02, 6.01, 0.81], [3.81, 3.87, 2.69], [4.64, 8.42, 5.64], [3.84, 6.54, 8.24], [4.78, 5.98, 10.59], [7.37, 6.54, 3.62], [4.27, 1.28, 2.83], [2.29, 4.14, 9.71], [2.38, 1.45, 10.63], [4.93, 6.76, 2.95], [8.45, 9.82, 0.59], [3.03, 9.15, 8.73], [6.56, 0.81, 2.04], [7.73, 4.45, 0.13], [2.06, 1.93, 5.26], [1.48, 4.29, 4.14], [9.18, 7.48, 5.89], [1.09, 6.93, 4.59], [6.7, 7.97, 7.27], [4.91, 3.45, 0.03]], "Si": [[6.34, 9.18, 8.36], [8.92, 0.57, 4.43], [6.39, 7.41, 2.62], [7.02, 4.42, 7.2], [2.18, 3.9, 2.66], [9.7, 5.5, 8.41], [1.29, 1.26, 1.08], [2.79, 9.3, 1.87]]}}, "density": {"method": "The volume that VASP's r²SCAN+rVV10 gave after the learned potential's quench.", "known_error": "It was 4% from the measured density (root mean square) in 45 oxide glasses and dense films.", "g_per_cm3": 8.97}, "thermal_conductivity": {"method": "Calculated by the harmonic theory of Allen and Feldman, in r²SCAN+rVV10 without spin, by our plane-wave PAW DFT code. That relaxed the cell's atoms again at its volume, to 0.003 eV/Å, and found its force constants by perturbation theory, at 500 eV and Γ. They were interpolated to 4×4×4 wavevectors, with the long-ranged forces of the Born charges. A mode's diffusivity sums its couplings to the others by the heat flux, and we gave that sum's delta function a Gaussian's standard deviation of 1.3 meV, which is four spacings of the lower half of the modes. The modes have Bose–Einstein statistics, and the structure is frozen at every temperature. Anharmonicity, the long free paths of sound waves, any electrons' heat and a film's interfaces are left out.", "known_error": "It usually reads low, and it failed its check on films. For about 55 bulk oxide glasses at room temperature, it gave a median 0.8 of the measured value, and 0.65 to 1.1 for eight in ten. About a quarter of those were measured as diffusivities, which we multiplied by our own heat capacities. For 19 oxide and nitride films the median was 0.8 too, but that range was 0.5 to 1.6, and it predicted the changes between one laboratory's films no better than assuming none. In–Zn and In–Ga–Zn oxides read 0.45 to 0.75, and no oxide of Hf or Zr could be checked. Other temperatures are nearly unchecked, and the cold values can be much lower still, as Si₃N₄'s was at 100 K.", "at_300_k_w_per_m_k": 0.747, "along_x_y_and_z_at_300_k_w_per_m_k": [0.708, 0.796, 0.737], "by_temperature_w_per_m_k": {"100 K": 0.345, "150 K": 0.483, "200 K": 0.596, "250 K": 0.683, "300 K": 0.747, "400 K": 0.83, "500 K": 0.877, "600 K": 0.906}}, "dielectric_response": {"method": "Perturbation theory in r²SCAN+rVV10 by our DFT code, on a shifted 2×2×2 mesh, with the ions' part from the harmonic modes at Γ. One soft mode can dominate that part in a cell.", "known_error": "These weren't themselves checked against measurements. In 356 oxide cells both constants were a median 2% above those of a method in VASP, whose static constant erred by about 25% against measured oxides. That one was 1.6 to 1.8 times too high for five of nine films with much La or Zr, and only 0.4 to 0.6 of the four highest measured constants, those of Nb₂O₅, SrTa₂O₆, LaLuO₃ and a bismuth borate.", "electronic_dielectric_constant": 5.48, "static_dielectric_constant": 23.0, "mean_born_charges_e": {"Hf": 4.89, "N": -3.11, "O": -2.6, "Si": 3.42}}, "run_times": ["r²SCAN+rVV10 relaxation, perturbation theory with a field and Allen–Feldman sums in our DFT code (102 atoms): 979 s on 16 vCPUs (AMD EPYC)."]}